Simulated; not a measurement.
{"formula": "RbNbF6", "space_group": "R-3", "property": "relaxed structure and formation energy", "method": {"name": "r²SCAN", "program": "dft", "known_error": "On oxides and halides in our tests, it missed measured formation enthalpies by 0.07 eV per atom and volumes by 1% on average. Its competing phases and elements may have used any of our builds. Put on one zero, their energies agreed within 0.13 meV per atom in nine of ten, but about one magnetic run in fifty ended in another state."}, "notes": ["The hull is built from a list of measured and predicted phases of these elements, in the same method. Most of those were relaxed by a learned potential and then loosely by DFT, which in a few left the potential's cell as it was.", "In our tests the cohesive energies of 22 transition metals missed by 0.4 eV per atom on average, and a compound carries its elements' errors in proportion.", "The formation energy is relative to bcc Rb, bcc Nb and F₂ molecules.", "The gap of a halide in r²SCAN is typically 25 to 35% too narrow, by our tests."], "values": {"formation_energy_eV_per_atom": -3.415, "energy_above_hull_meV_per_atom": 0, "cohesive_energy_eV_per_atom": 4.97, "band_gap_eV": 6.15, "gap_is_direct": false, "least_direct_gap_eV": 6.19, "density_g_per_cm3": 3.75, "volume_Å3_per_atom": 16.2, "magnetic_order": "none", "dimensions_of_bonding": 3, "is_polar": false, "nearest_neighbours_Å": {"Nb–F": 1.91, "Rb–F": 2.95}, "neighbours": {"Rb": "12 F (6 at 2.95 and 6 at 3.14 Å) [RbF₁₂ cuboctahedron]", "Nb": "6 F at 1.91 Å [NbF₆ octahedron]", "F": "1 Nb at 1.91 Å and 2 Rb at 2.95 and 3.14 Å"}, "shortest_distances_of_other_pairs_Å": {"Rb–Nb": 3.86}, "lowest_mixture_of_other_formulas": [{"formula": "Rb2NbF7", "space_group": "P2_1/c", "share_of_atoms": 0.625, "formation_energy_eV_per_atom": -3.376, "structure_is_by_analogy": true}, {"formula": "NbF5", "space_group": "C2/m", "share_of_atoms": 0.375, "formation_energy_eV_per_atom": -3.339, "structure_is_from": "the Materials Project"}], "energy_above_that_mixture_meV_per_atom": -53}, "structure": {"cell": {"a": 7.621, "c": 7.728}, "sites": [["Rb", "3a", 0, 0, 0], ["Nb", "3b", 0, 0, 0.5], ["F", "18f", 0.0595, 0.2248, 0.6457]], "relaxed_in": "r²SCAN", "before_relaxation": {"source": "a calculated one, made by putting other elements into a structure from the Materials Project or the Crystallography Open Database and relaxing it with the learned potential PET-OMat", "space_group": "R-3", "cell": {"a": 7.921, "c": 8.033}, "sites": [["Rb", "3a", 0, 0, 0], ["Nb", "3b", 0, 0, 0.5], ["F", "18f", 0.0805, 0.2256, 0.6424]]}}, "notes_on_the_results": {"notes": ["DFT reaches this structure both by itself and after a learned potential has taken the relaxation's first steps. No distortion of lower symmetry was looked for, except any that an order of spins or orbitals brings, so the crystal may be unstable against one.", "Another structure of this formula, one built by analogy with a form of KNbF₆, in space group P4_2/mcm, lies 11 meV per atom above the crystal.", "The relaxed crystal is itself among the listed phases, one built by analogy with a form of CsNbF₆.", "No moments survive from a start with parallel spins.", "The band gap is indirect, from a point near k = (0.06, 0.17, 0.06) to the zone-boundary point k = (0.5, 0.5, 0). The least direct gap lies at the zone-boundary point k = (0.5, 0.5, 0). Here k is in the reciprocal axes of the conventional cell."]}, "run_times": {"relaxation_and_ground_state": ["r²SCAN single point, 3 runs (8 atoms): from 7 s (81 k-points, spin-polarised) to 8 s (320 k-points) on 4 vCPUs (Intel Xeon), summing to 23 s.", "r²SCAN relaxation, 2 runs (8 atoms): 6 s (54 k-points, 7 steps) and 7 s (81 k-points, 6 steps) on 4 vCPUs.", "r²SCAN single point with band energies, 2 runs (8 atoms, 81 k-points): 5 s (bands at 22 k-points) and 10 s (bands at 79 k-points) on 4 vCPUs (Intel Xeon Platinum 8488C).", "Together these used 3.4 vCPU-minutes."]}}